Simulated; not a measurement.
{"formula": "BiI3", "space_group": "R-3", "property": "relaxed structure and ground state", "method": {"name": "vdW-DF3-opt2", "program": "VASP 6.6.1", "in_general": "The crystal is relaxed with density functional theory in VASP, a plane-wave PAW code, using vdW-DF3-opt2, a nonlocal van der Waals functional, with spin. DFT starts from a learned potential's guess (PET-MAD or PET-OMat) where that lies near the starting structure, and from the starting structure too where the guess goes far. A few collinear magnetic orders are tried wherever a moment survives, and the relaxation keeps the starting symmetry unless such an order lowers it. All this is at 0 K, for perfectly ordered crystals, without zero-point energy, spin–orbit coupling or a Hubbard U. VASP gives the energies, forces and stresses, and our own optimiser moves the atoms and the cell, with the stress corrected for the finite cutoff.", "caveats": ["Spin–orbit coupling, which is left out, may narrow this gap. In our tests on 266 insulators with bismuth, pooled over methods from PBE and r²SCAN to hybrids and G₀W₀, it took 0.45 eV off the gap in the median, and up to 1.7."]}, "values": {"volume_Å3_per_atom": 42.17, "density_g_per_cm3": 5.8, "formation_energy_eV_per_atom": -0.439, "band_gap_eV": 2.27, "least_direct_gap_eV": 2.29, "magnetic_order": "none"}, "structure": {"cell": {"a": 7.53, "c": 20.615}, "sites": [["Bi", "6c", 0, 0, 0.1665], ["I", "18f", -0.0009, 0.3354, 0.9213]], "relaxed_in": "vdW-DF3-opt2", "starting_structure": "a measured one from the Crystallography Open Database", "before_relaxation": {"space_group": "R-3", "cell": {"a": 7.516, "c": 20.718}, "sites": [["Bi", "6c", 0, 0, 0.1667], ["I", "18f", 0.002, 0.3415, 0.9195]]}}, "measured": ["Measured at an unlisted temperature: a = 7.516 Å and c = 20.718 Å (Zeitschrift für Kristallographie 123, 67, 1966; COD 8104287). The relaxed volume is 0.1% smaller. In the measured cell, the relaxed fractional coordinates put every atom within 0.06 Å of its measured place."], "notes_on_the_results": {"notes": ["Relaxed BiI₃: space group R-3, 8 atoms in the primitive cell, 42.17 Å³ per atom, 5.80 g/cm³", "Neighbours: Bi has 6 I (3 at 3.09 and 3 at 3.11 Å) [BiI₆ octahedron]. I has 2 Bi at 3.09 and 3.11 Å (89° apart).", "The strongest bonds, judged by their lengths, form layers, and the shortest contact between those is I–I at 4.08 Å.", "Formation energy: −0.439 eV per atom, from rhombohedral Bi (space group R-3m) and solid I₂ (space group Cmce).", "Magnetism: no moments survive from a start with parallel spins.", "Band gap (vdW-DF3-opt2): 2.27 eV, indirect, from a point near k = (0.05, 0.24, 0.17) to a point near k = (0, 0, 1). The least direct gap is 2.29 eV, at a point near k = (0, 0, 1). Spin–orbit coupling, which is left out, may narrow this gap. In our tests on 266 insulators with bismuth, pooled over methods from PBE and r²SCAN to hybrids and G₀W₀, it took 0.45 eV off the gap in the median, and up to 1.7. Here k is in the reciprocal axes of the conventional cell."]}, "run_times": {"this_calculation": ["VASP, vdW-DF3-opt2 single point (8 atoms, 16 k-points, spin-polarised, light settings): 36 s on 16 vCPUs (AMD EPYC).", "The learned potential PET-OMat, finite-difference Hessian to precondition DFT's relaxation, 2 runs (8 atoms): 10 to 11 s each on 4 vCPUs.", "VASP, vdW-DF3-opt2 relaxation, 2 runs (8 atoms): 2.0 min (16 k-points, 5 steps) and 2.4 min (4×4×4 k-mesh, 3 steps) on 16 vCPUs (AMD EPYC).", "VASP, vdW-DF3-opt2 single point with band energies (8 atoms, 3×3×3 k-mesh, bands at 83 k-points): 1.9 min on 16 vCPUs (AMD EPYC).", "Together these used 1.9 vCPU-hours."]}}